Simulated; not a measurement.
{"formula": "Co2NbAl", "space_group": "Fm-3m", "property": "surface energy and work function", "of": {"face": "(1 0 0)", "termination": "half a plane of Co, with NbAl at 1.48 Å beneath it as cut"}, "method": {"name": "r²SCAN on a slab", "program": "dft", "known_error": "In our r²SCAN tests on four faces of Fe and Ni, work functions were 0.25 to 1.0 eV too low, and Fe's mean surface energy matched measurement; other magnets' are untested."}, "notes": ["The slab was started in the crystal's magnetic order, and no other was tried at the face.", "The surface stress is rough: in our test on one face of a metal, it went from 0.8 to 1.9 N/m with the mesh and the thickness.", "The moments are sizes, for each element's outermost atoms, however deep those lie. Each is within a sphere whose radius is about 0.4 of its atom's shortest bond, so a change in that bond at the face changes the value by that alone.", "The cut leaves half of one plane on each side, and a face that ends in a whole plane can have very different values.", "The cut breaks 22.7 Co–Al (2.57 Å), 22.7 Co–Co (2.97 Å), 22.7 Co–Nb (2.57 Å) and 11.4 Nb–Al (2.97 Å) bonds per nm², for the two new faces together.", "The slab is bare and stoichiometric. A learned potential (PET-OMat) chose its cut and starting positions, from which r²SCAN relaxed it. A reconstruction may have been missed, and no other thickness was tried.", "The remaining notes are on the crystal's structure and ground state.", "r²SCAN can give a metal moments that are too large, or that the real one lacks, and can choose the wrong order."], "values": {"surface_energy_J_per_m2": 3.07, "work_function_eV": 4.18, "tensile_surface_stress_averaged_over_directions_N_per_m": 2.7, "outer_atoms_move_out_from_slab_middle_A": {"Co": -0.25}, "moment_within_spheres_of_topmost_atoms_μB": {"Co": 0.96}, "their_moment_within_spheres_in_the_crystal_μB": {"Co": 1.2}}, "structure": {"cell": {"a": 5.935}, "sites": [["Co", "8c", 0.25, 0.25, 0.25], ["Nb", "4a", 0, 0, 0], ["Al", "4b", 0.5, 0.5, 0.5]], "relaxed_in": "r²SCAN", "starting_structure": "a calculated one from the Materials Project", "slab": {"atoms": 32, "thickness_A": 11.9, "surface_cell": {"a": 5.94, "b": 5.94, "gamma": 90.0}}}, "ground_state": {"method": "r²SCAN", "program": "dft", "energy_above_hull_meV_per_atom": 0, "magnetic_order": "ferromagnetic"}, "notes_on_the_results": {"notes": ["Another cut of this face gives 3.01 J/m², as the mean of its two sides."]}, "run_times": {"this_property": ["The learned potential PET-OMat, first guess at the structure, which DFT may not use (4 atoms): 7 s on 4 vCPUs (Intel Xeon).", "The learned potential PET-OMat, screening and relaxations of candidate slabs, 3 runs (at most 96 atoms): from 21 s (1 face) to 47 s (7 faces) on 16 vCPUs, summing to 92 s.", "r²SCAN relaxation in a fixed cell (20 atoms, 63 k-points, spin-polarised, cell with vacuum, 5 steps): 68 s on 4 vCPUs (AMD EPYC 9R45).", "r²SCAN relaxation in a fixed cell, 4 runs (spin-polarised, cell with vacuum): from 20 s (12 atoms, 81 k-points, 5 steps) to 91 s (24 atoms, 45 k-points, 6 steps) on 16 vCPUs, summing to 3.3 min.", "r²SCAN single point, 5 runs (spin-polarised): from 48 s (4 atoms, 3,211 k-points) to 4.4 min (8 atoms, 1,976 k-points) on 4 vCPUs, summing to 13 min.", "r²SCAN single point, 5 runs (spin-polarised): from 21 s (12 atoms, 169 k-points, cell with vacuum) to 90 s (32 atoms, 100 k-points, cell with vacuum) on 16 vCPUs, summing to 4.0 min.", "Together these used 3.3 vCPU-hours.", "These runs were for 5 cuts of its faces together."]}}